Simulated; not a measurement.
{"formula": "Ca5Y7Al16Cr2Si2O48", "space_group": "P1", "property": "Bader charges", "method": {"name": "r²SCAN+U (U = 1 eV on Cr), with Bader's analysis of the density", "program": "our DFT code", "known_error": "In our tests on over 100 crystals, our DFT code's and VASP's mean charges of an element differed by 0.01 e in the median, and by about 0.3 e at most, in perchlorates, where our DFT code's match a calculation with all the electrons."}, "notes": ["Sites are numbered by element in the order of the structure's list, and are given only where an element's atoms differ by 0.05 e or more.", "A Bader charge is not an oxidation state: in a salt it's usually smaller, and in an alloy it also counts how the atoms share the space.", "Our own script averages the atoms' charges, and gives any maximum of the density on a bond between two like atoms of a non-metal or metalloid to those atoms.", "The remaining notes are on the crystal's structure and ground state.", "r²SCAN+U can choose the wrong magnetic order, or give one to a crystal that really has none."], "caution": "The crystal's structure or ground state is in some doubt; see the notes after the results.", "structure": {"cell": {"a": 10.391, "b": 10.394, "c": 10.425, "alpha": 109.4, "beta": 109.49, "gamma": 109.46}, "sites": [["Ca", "1a", 0, 0, 0], ["Ca", "1a", 0.003, 0.3866, 0.1351], ["Ca", "1a", 0.1223, 0.7496, 0.1284], ["Ca", "1a", 0.129, 0.2592, 0.6297], ["Ca", "1a", 0.2449, 0.8786, 0.8772], ["Y", "1a", 0.2476, 0.7617, 0.5067], ["Y", "1a", 0.4983, 0.506, 0.0016], ["Y", "1a", 0.5001, 0.3777, 0.6276], ["Y", "1a", 0.6208, 0.0071, 0.8813], ["Y", "1a", 0.6323, 0.5144, 0.3804], ["Y", "1a", 0.7531, 0.8861, 0.3801], ["Y", "1a", 0.7518, 0.2598, 0.5036], ["Al", "1a", 0.0005, 0.8766, 0.6293], ["Al", "1a", 0.0018, 0.5079, 0.505], ["Al", "1a", 0.1264, 0.0075, 0.3843], ["Al", "1a", 0.1338, 0.5141, 0.8854], ["Al", "1a", 0.2567, 0.2582, 0.0068], ["Al", "1a", 0.3744, 0.6398, 0.7558], ["Al", "1a", 0.3749, 0.1338, 0.7552], ["Al", "1a", 0.378, 0.6323, 0.2542], ["Al", "1a", 0.5007, 0.0049, 0.5058], ["Al", "1a", 0.5041, 0.8826, 0.1275], ["Al", "1a", 0.6229, 0.7547, 0.6271], ["Al", "1a", 0.6294, 0.2602, 0.1298], ["Al", "1a", 0.7531, 0.3871, 0.8812], ["Al", "1a", 0.8757, 0.6307, 0.7532], ["Al", "1a", 0.8796, 0.1352, 0.2626], ["Al", "1a", 0.8819, 0.6315, 0.2528], ["Cr", "1a", 0.3673, 0.1208, 0.2474], ["Cr", "1a", 0.8831, 0.1379, 0.7622], ["Si", "1a", 0.2506, 0.3838, 0.3813], ["Si", "1a", 0.7506, 0.7582, 0.0025], ["O", "1a", 0.0555, 0.2127, 0.9461], ["O", "1a", 0.0673, 0.6445, 0.8686], ["O", "1a", 0.07, 0.2396, 0.2552], ["O", "1a", 0.0758, 0.8132, 0.3381], ["O", "1a", 0.181, 0.0196, 0.2401], ["O", "1a", 0.1863, 0.5478, 0.0764], ["O", "1a", 0.1947, 0.9353, 0.6696], ["O", "1a", 0.197, 0.6494, 0.6518], ["O", "1a", 0.2566, 0.1125, 0.054], ["O", "1a", 0.2676, 0.5274, 0.3442], ["O", "1a", 0.2827, 0.5189, 0.8357], ["O", "1a", 0.2835, 0.1553, 0.5747], ["O", "1a", 0.298, 0.2524, 0.8564], ["O", "1a", 0.3013, 0.4401, 0.5667], ["O", "1a", 0.3625, 0.8088, 0.3602], ["O", "1a", 0.3645, 0.9393, 0.1437], ["O", "1a", 0.3826, 0.3311, 0.3684], ["O", "1a", 0.4009, 0.4531, 0.1589], ["O", "1a", 0.4607, 0.0181, 0.6592], ["O", "1a", 0.4613, 0.8352, 0.9357], ["O", "1a", 0.4768, 0.7547, 0.6762], ["O", "1a", 0.4818, 0.1219, 0.935], ["O", "1a", 0.4959, 0.1519, 0.456], ["O", "1a", 0.4998, 0.7325, 0.174], ["O", "1a", 0.5571, 0.338, 0.8361], ["O", "1a", 0.5662, 0.6258, 0.8598], ["O", "1a", 0.5723, 0.2537, 0.2743], ["O", "1a", 0.5798, 0.7164, 0.4352], ["O", "1a", 0.6693, 0.6067, 0.6313], ["O", "1a", 0.6798, 0.4566, 0.175], ["O", "1a", 0.6962, 0.0364, 0.2775], ["O", "1a", 0.6997, 0.054, 0.5571], ["O", "1a", 0.755, 0.4279, 0.7296], ["O", "1a", 0.7592, 0.7167, 0.144], ["O", "1a", 0.7732, 0.9559, 0.7702], ["O", "1a", 0.776, 0.2062, 0.1379], ["O", "1a", 0.7905, 0.941, 0.0563], ["O", "1a", 0.7922, 0.2274, 0.8651], ["O", "1a", 0.8528, 0.5127, 0.5507], ["O", "1a", 0.8555, 0.7343, 0.4293], ["O", "1a", 0.8755, 0.74, 0.9475], ["O", "1a", 0.8922, 0.5307, 0.074], ["O", "1a", 0.9511, 0.0298, 0.6424], ["O", "1a", 0.9544, 0.3126, 0.4552], ["O", "1a", 0.9705, 0.0458, 0.3718], ["O", "1a", 0.9738, 0.3121, 0.7432], ["O", "1a", 0.9813, 0.8234, 0.7663], ["O", "1a", 0.9954, 0.5552, 0.3571]], "relaxed_in": "r²SCAN+U (U = 1 eV on Cr)", "starting_structure": "a calculated one from the Materials Project"}, "values": {"mean_charges_e": {"Ca": 1.6, "Y": 2.26, "Al": 2.57, "Cr": 2.19, "Si": 3.3, "O": -1.58}, "charges_of_unlike_sites_e": {"Al1": 2.55, "Al2": 2.55, "Al3": 2.55, "Al4": 2.55, "Al5": 2.56, "Al6": 2.6, "Al7": 2.6, "Al8": 2.6, "Al9": 2.55, "Al10": 2.56, "Al11": 2.55, "Al12": 2.55, "Al13": 2.55, "Al14": 2.6, "Al15": 2.6, "Al16": 2.6, "Cr1": 2.13, "Cr2": 2.24, "O1": -1.3, "O2": -1.65, "O3": -1.66, "O4": -1.64, "O5": -1.36, "O6": -1.64, "O7": -1.64, "O8": -1.64, "O9": -1.46, "O10": -1.66, "O11": -1.64, "O12": -1.64, "O13": -1.63, "O14": -1.65, "O15": -1.64, "O16": -1.38, "O17": -1.54, "O18": -1.63, "O19": -1.63, "O20": -1.64, "O21": -1.63, "O22": -1.63, "O23": -1.49, "O24": -1.63, "O25": -1.62, "O26": -1.65, "O27": -1.47, "O28": -1.63, "O29": -1.63, "O30": -1.63, "O31": -1.63, "O32": -1.45, "O33": -1.62, "O34": -1.65, "O35": -1.39, "O36": -1.64, "O37": -1.66, "O38": -1.37, "O39": -1.63, "O40": -1.62, "O41": -1.66, "O42": -1.64, "O43": -1.37, "O44": -1.64, "O45": -1.64, "O46": -1.35, "O47": -1.64, "O48": -1.64}, "mean_basin_volumes_Å3": {"Ca": 11.0, "Y": 11.8, "Al": 3.4, "Cr": 6.5, "Si": 2.9, "O": 13.7}}, "ground_state": {"method": "r²SCAN+U", "program": "our DFT code", "energy_above_hull_meV_per_atom": 32, "magnetic_order": "ferromagnetic", "kind_of_order_is_decided_in_this_method": false}, "notes_on_the_results": {"notes": ["The remaining notes are on the crystal's structure and ground state.", "The magnetic order is undecided, since the lowest states are too close to rank with confidence.", "In our tests on oxides of tetravalent or pentavalent Cr, so narrow a gap in r²SCAN with a U was typically a quarter of HSE06's. So it may be several times too narrow, though the only one that we could set against measurement was too wide."]}, "run_times": {"this_property": ["Our DFT code, r²SCAN+U single point with Bader charges (80 atoms, 4×4×4 k-mesh, spin-polarised): 22 min on 16 vCPUs (Intel Xeon)."]}}